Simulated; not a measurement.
{"formula": "SnGeSb2", "space_group": "R-3m", "property": "orbital make-up of the electronic states", "method": {"name": "r²SCAN+rVV10, with Löwdin's projections of the states", "program": "our DFT code", "known_error": "In our tests on 61 crystals, our DFT code and VASP agreed within 0.05 eV on a centre and 1 point on a share nine times in ten, but another choice of orbitals often changes a share by 10 to 60% of itself, and typically moves a centre by 0.1 eV, or by 0.3 for an early metal's d and 0.7 for a metal's p."}, "notes": ["Our DFT code projects the states on free atoms' orbitals, made orthogonal by Löwdin's method, and our own script averages over energy, so counts and shares are approximate.", "A shell's centre is the mean energy of the middle 80% of its filled states, over all its element's atoms, and its marks are the means around their 10% and 90% points. Its count includes its share of the bonds, so a formally empty shell has one too.", "Energies are from the Fermi level, and states are counted down to −17 eV. A shell may have gaps between its marks, so its centre is a mean and needn't be a level. Weight in a distant band can pull a mark far out, and the centre too.", "Densities of states are of both spins, and are converged to about 5%, except beside narrow peaks and in dips. Those at the Fermi level are averaged over about 0.1 eV, so beside a steep edge they take in its tail.", "The rest of the states lies in shells that aren't named, such as most elements' outer s, or in no orbital, as between the atoms.", "These states are calculated without spin–orbit coupling, which would split Sb 5p and Sn 5p."], "structure": {"cell": {"a": 4.185, "c": 20.606}, "sites": [["Sn", "3a", 0, 0, 0], ["Ge", "3b", 0, 0, 0.5], ["Sb", "6c", 0, 0, 0.2444]], "relaxed_in": "r²SCAN+rVV10", "starting_structure": "a calculated one from the Alexandria database"}, "values": {"filled_shells": {"Sn 5s": {"electrons_per_atom": 1.6, "centre_eV": -6.95, "lower_mark_eV": -10.7, "upper_mark_eV": -2.3}, "Sn 5p": {"electrons_per_atom": 2.4, "centre_eV": -3.52, "lower_mark_eV": null, "upper_mark_eV": -0.7}, "Ge 4s": {"electrons_per_atom": 1.6, "centre_eV": -8.0, "lower_mark_eV": -11.5, "upper_mark_eV": -2.4}, "Ge 4p": {"electrons_per_atom": 2.5, "centre_eV": -3.59, "lower_mark_eV": null, "upper_mark_eV": -0.8}, "Sb 5s": {"electrons_per_atom": 1.7, "centre_eV": -9.12, "lower_mark_eV": -11.6, "upper_mark_eV": -3.9}, "Sb 5p": {"electrons_per_atom": 3.2, "centre_eV": -3.07, "lower_mark_eV": -7.9, "upper_mark_eV": -0.6}}, "states_at_the_fermi_level_per_eV_per_atom": 0.43, "mean_states_per_eV_per_atom_in_ranges_from_the_fermi_level": {"−1.5 to 0 eV": 0.54, "−0.3 to 0 eV": 0.52, "0 to 0.3 eV": 0.4, "0 to 1.5 eV": 0.37}, "shares_at_the_fermi_level_percent": {"Sb 5p": 53, "Sn 5p": 16, "Ge 4p": 14, "Ge 4s": 6, "Sn 5s": 5, "Sb 5s": 4, "the rest": 3}, "states_at_the_fermi_level_per_eV_per_atom_of_its_element": {"Sn 5s": 0.084, "Sn 5p": 0.27, "Ge 4s": 0.1, "Ge 4p": 0.23, "Sb 5s": 0.035, "Sb 5p": 0.45}}, "ground_state": {"method": "r²SCAN+rVV10", "program": "our DFT code", "energy_above_hull_meV_per_atom": 107, "magnetic_order": "none"}, "notes_on_the_results": {"notes": ["Part of Sn 5p lies far down, among the s bands, which pull its lower mark down to −9.9 eV, so that isn't given as a value.", "Part of Ge 4p lies far down, among the s bands, which pull its lower mark down to −9.7 eV, so that isn't given as a value.", "Within 1.5 eV of the Fermi level the density of states, per eV and atom and averaged over about 0.1 eV, is highest (0.58) at the lower end of that range. Within 1.5 eV of the Fermi level it is lowest (0.26) at +1.05 eV."]}, "run_times": {"this_property": ["Our DFT code, r²SCAN+rVV10 single point with density of states (4 atoms, 10×10×10 k-mesh, 18×18×18 k-mesh for the density of states): 15 s on 16 vCPUs (Intel Xeon)."]}}